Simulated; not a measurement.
{"formula": "AgS2O7", "space_group": "P-1", "property": "dielectric response", "method": {"name": "r²SCAN finite displacements for the vibrations and the Born charges, by forces and Berry phases, and HSE06 perturbation theory for the electronic permittivity, at 0 K, in its magnetic order", "program": "dft", "known_error": "In our tests of this method on magnetic insulators in which HSE06 gave a value, most of them with a U, the electronic permittivity was typically 5% from the measured one (12 crystals, whose mean errors reached 10%), and the static one typically 7% (15, many measured at room temperature, whose mean errors reached 21%), but no tested crystal had a moment on a 4d or 5d metal."}, "notes": ["Perturbation theory here doesn't take r²SCAN with spin, so the electronic permittivity is HSE06's, on the same structure.", "The indices and the reflectance, at normal incidence, hold well below the gap and above the vibrations, and the polarisability is by Clausius and Mossotti's relation. A single permittivity is a mean over directions, and the single index and the reflectance follow from the mean electronic permittivity. The principal indices are listed lowest first, and the birefringence is their spread.", "Tensors have x along a and y in the plane of a and b, and a Born tensor is that of the atom at its site's listed position, with a row for each direction of the field. An element's sites are numbered in the structure's order.", "The listed frequencies are harmonic, at Γ and transverse, with each degenerate set given once. Stability away from Γ wasn't calculated.", "The remaining notes are on the crystal's structure and ground state.", "r²SCAN can choose the wrong magnetic order, or give one to a crystal that really has none."], "caution": "Some of these results are doubtful; see the notes after them.", "structure": {"cell": {"a": 5.218, "b": 6.884, "c": 8.715, "alpha": 90.74, "beta": 94.06, "gamma": 102.46}, "sites": [["Ag", "1a", 0, 0, 0], ["Ag", "1h", 0.5, 0.5, 0.5], ["S", "2i", 0.0433, 0.6344, 0.2548], ["S", "2i", 0.3224, 0.7462, 0.7933], ["O", "2i", 0.086, 0.2981, 0.6223], ["O", "2i", 0.1303, 0.8726, 0.8017], ["O", "2i", 0.1375, 0.779, 0.1398], ["O", "2i", 0.1796, 0.5267, 0.8507], ["O", "2i", 0.2483, 0.5256, 0.2978], ["O", "2i", 0.3626, 0.7233, 0.6301], ["O", "2i", 0.451, 0.2048, 0.1009]], "relaxed_in": "r²SCAN", "starting_structure": "a guess, made by putting other elements into another crystal's structure, and relaxing or resizing it with learned potentials"}, "values": {"static_permittivity": 7.32, "electronic_permittivity": 3.3, "ionic_permittivity": 4.01, "refractive_index": 1.82, "principal_refractive_indices": [1.558, 1.81, 2.052], "birefringence": 0.494, "reflectance_below_the_gap": 0.084, "electronic_polarisability_Å3_per_formula_unit": 15.8, "static_permittivity_tensor": [[6.86, -0.93, -0.75], [-0.93, 7.32, 1.05], [-0.75, 1.05, 7.78]], "electronic_permittivity_tensor": [[3.22, -0.72, -0.33], [-0.72, 3.08, 0.31], [-0.33, 0.31, 3.61]], "born_charges_e": [{"site": "Ag1", "mean": 2.77, "tensor": [[2.48, -0.72, -0.13], [-0.88, 2.92, 0.03], [-0.52, 0.15, 2.91]]}, {"site": "Ag2", "mean": 2.75, "tensor": [[2.85, -0.84, -0.59], [-0.65, 1.71, 0.51], [0.47, 0.86, 3.68]]}, {"site": "S1", "mean": 4.12, "tensor": [[3.91, -1.13, 0.74], [1.03, 4.43, -0.73], [0.38, -1.78, 4.03]]}, {"site": "S2", "mean": 4.4, "tensor": [[4.35, -0.09, -1.63], [-0.91, 4.38, 1.21], [-1.36, 1.44, 4.47]]}, {"site": "O1", "mean": -1.22, "tensor": [[-1.35, 0.14, 0.3], [-0.07, -0.93, 0.1], [0.4, 0.1, -1.39]]}, {"site": "O2", "mean": -1.83, "tensor": [[-2.43, 1.06, 0.58], [1.63, -1.83, -0.57], [1.68, -1.24, -1.22]]}, {"site": "O3", "mean": -1.64, "tensor": [[-0.6, 0.46, -0.44], [-0.67, -2.26, 1.54], [0.39, 1.45, -2.07]]}, {"site": "O4", "mean": -1.74, "tensor": [[-1.43, -0.87, -0.16], [-0.92, -2.65, -0.32], [-0.22, -0.22, -1.12]]}, {"site": "O5", "mean": -1.67, "tensor": [[-2.43, 0.96, -0.74], [0.64, -1.13, 0.49], [-1.63, 0.96, -1.44]]}, {"site": "O6", "mean": -1.9, "tensor": [[-1.1, 0.48, 2.07], [0.28, -1.25, -1.52], [0.62, -0.78, -3.35]]}, {"site": "O7", "mean": -1.29, "tensor": [[-1.59, -0.24, -0.36], [-0.25, -1.08, -0.48], [-0.24, -0.43, -1.21]]}], "infrared_active_frequencies_cm-1": [68, 85, 93, 110, 112, 116, 132, 156, 173, 198, 241, 311, 325, 343, 361, 435, 499, 509, 542, 560, 587, 624, 715, 729, 1028, 1082, 1102, 1145, 1299, 1315], "permittivity_that_each_adds": [0.09, 0.49, 0.17, 0.24, 0.1, 0.68, 0.28, 0.14, 0.06, 0.14, 0.11, 0.05, 0.03, 0.13, 0.07, 0.01, 0.08, 0.29, 0.01, 0.03, 0.03, 0.01, 0.06, 0.1, 0.01, 0.02, 0.32, 0.19, 0.04, 0.04], "other_optical_frequencies_cm-1": [55, 70, 78, 90, 111, 146, 152, 181, 260, 307, 325, 340, 431, 497, 503, 535, 547, 582, 624, 715, 734, 1021, 1090, 1100, 1148, 1305, 1335], "highest_polar_longitudinal_frequency_cm-1": 1350}, "ground_state": {"method": "r²SCAN", "program": "dft", "energy_above_hull_meV_per_atom": 0, "magnetic_order": "ferrimagnetic"}, "notes_on_the_results": {"notes": ["Of the 4.01 that the ions add to the mean permittivity, 0.68 comes from the vibration at 116 cm⁻¹ (kinetic energy 50% O and 41% Ag) and 0.49 from that at 85 cm⁻¹ (52% O and 39% Ag). The polar vibrations' mean frequency, weighted by what each adds and taken over inverse squares, is 140 cm⁻¹. That leaves out those under 85 cm⁻¹, which together add only 0.09.", "The lowest optical vibration's kinetic energy is 67% O and 33% S, and the highest one's 56% O and 44% S.", "Where the gap without exact exchange is narrow or closed, as it is here, HSE06's electronic permittivity can be far off.", "Whether it has a gap depends on its magnetic state, since it is a metal in at least one other that was tried.", "The structure's symmetry forbids piezoelectricity.", "For comparison, the crystal was relaxed again and calculated wholly in PBEsol, with a U of 5 eV on Ag. Its volume there is 1.3% larger. Its gap on the k-mesh is then 0.53 eV. That gives a mean electronic permittivity of 8.40 and a static one of 13.4, with the lowest vibration at 54 cm⁻¹. That relaxation, and any run in PBEsol with phonons or Berry phases, count in this record's times, but not in its values.", "The remaining notes are on the crystal's structure and ground state.", "Its opposed Ag moments are equal, as in an antiferromagnet, and it counts as ferrimagnetic only because no symmetry relates their sites.", "Without a U, the gap in r²SCAN of a compound with moments on an open d shell can be several times too narrow."]}, "run_times": {"this_property": ["r²SCAN finite-difference Γ-point phonons with their ground state (20 atoms, 140 k-points, spin-polarised): 17 min on 16 vCPUs (AMD EPYC).", "r²SCAN single point with Berry-phase polarisation, 61 runs (20 atoms, 210 k-points, spin-polarised): 29 to 70 s each on 16 vCPUs (AMD EPYC), summing to 54 min.", "HSE06 single point (20 atoms, 32 k-points, spin-polarised): 44 s on 16 vCPUs (AMD EPYC).", "HSE06 DFPT permittivity and Born charges with their ground state (20 atoms, 32 k-points, further k-points of its own for the field's response, spin-polarised): 14 min on 32 vCPUs (AMD EPYC).", "PBEsol+U single point, 4 runs (20 atoms, spin-polarised): from 8 s (18 k-points, light settings) to 20 s (32 k-points) on 4 vCPUs (AMD EPYC), summing to 57 s.", "PBEsol+U single point, 2 runs (20 atoms, spin-polarised): 18 s (140 k-points) and 19 s (144 k-points) on 16 vCPUs (AMD EPYC).", "PBEsol+U search for the lowest filling of the orbitals, 2 runs (20 atoms, 12 k-points, spin-polarised, light settings): 9 to 11 s each on 4 vCPUs (AMD EPYC).", "PBEsol+U relaxation (20 atoms, 72 k-points, spin-polarised, 10 steps): 41 s on 16 vCPUs (AMD EPYC).", "PBEsol+U single point with band energies, 3 runs (20 atoms, 140 k-points, spin-polarised): from 21 s (bands at 15 k-points) to 38 s (bands at 218 k-points) on 16 vCPUs (AMD EPYC), summing to 82 s.", "PBEsol+U DFPT Γ-point phonons, permittivity and Born charges with their ground state (20 atoms, 140 k-points, further k-points of its own for the field's response, spin-polarised): 13 min on 16 vCPUs (AMD EPYC).", "Together these used 31 vCPU-hours."]}}